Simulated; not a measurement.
{"reaction": "AgCl(NMe3) → AgCl + NMe3", "what": "Loss of NMe3 from chloro(trimethylamine)silver as a neutral molecule, in the gas", "ligands": {"NMe3": "trimethylamine"}, "about": "Each species is calculated as one uncharged molecule in vacuum, in its lowest form found, whatever its form in a real solid, liquid or vapour. Molecules are chosen to fill series, and some have never been made.", "series": ["Loss of NMe3 from MCl(NMe3) as a neutral molecule, in the gas", "Loss of L from AgClL as a neutral molecule, in the gas"], "method": {"program": "The DFT code, in Gaussian basis sets, with all electrons and scalar relativity (X2C).", "structures": "Shapes, conformers and spins were searched with the learned potential OrbMol-v2. The lowest few of each spin were then relaxed in PBE0-D3(BJ), which also gave the harmonic vibrations. That used x2c-TZVPPall on C and H, and the energies' basis on other atoms.", "energies": "Single points on those structures, each with a search for lower electronic states, in x2c-TZVPPall (quadruple zeta from K on) with added diffuse functions, and with no counterpoise correction. Open shells are unrestricted, and so is a singlet where that lowers it. Each species has the spin that is lowest in ωB97M-V, which is the main method. ωB97M(2) is a double hybrid. Its second-order term can fail badly for a partly filled d shell, above all in the first row.", "CCSD(T)": "On restricted Hartree–Fock orbitals, in x2c-TZVPPall, plus MP2's change on going to x2c-QZVPPall with added diffuse functions. Hf to Hg instead have cc-pwCVTZ-PP and cc-pwCVQZ-PP, with core potentials. The valence is correlated, with any shells just under it, and the rest is frozen. It isn't extrapolated to a complete basis.", "thermal_terms": "An ideal gas at 1 bar, of rigid rotors with PBE0-D3(BJ)'s unscaled harmonic vibrations. The entropy of modes under about 100 cm⁻¹ is damped by Grimme's formula. Only one conformer counts, so entropies and free energies of floppy molecules are rough. All the methods share these terms, and the spin–orbit shift.", "charges_and_bond_orders": "Intrinsic charges and spin populations come from the DFT code's own form of intrinsic atomic orbitals, and bond orders are Wiberg–Mayer indices in similar orbitals.", "spin_orbit_coupling": "Its shift is that of self-consistent two-component PBE0, in a triple-zeta basis with spin–orbit core potentials on heavy atoms. A light degenerate radical has its first-order lowering instead, and a free F, Cl or Br atom has its hydride's shift plus that lowering (an atom's from the DFT code's built-in PBE atom)."}, "check_against_measurements": "This reaction counts as unchecked, as the check had too few cases like it. On 25 measured binding enthalpies of neutral ligands (mostly CO on transition metals, and amines and ethers on group 13), ωB97M-V is off by a mean of 13 kJ/mol (12%), and misses the marks that were set beforehand.", "check_of_the_search": "Of 139 random reactions that were searched again, with 2.5 times the effort and other random starts, 0 of 263 species and 2 of 32 saddles came out over 4 kJ/mol lower. The largest fall in a barrier was 41 kJ/mol (13%). The reaction enthalpies moved by a mean of 0.1 kJ/mol (0.04%). That leaves out 1 whose repeat hadn't ended.", "products_less_reactants": {"enthalpy_at_298_K_kJ_per_mol": {"ωB97M-V": 123.1, "PBE0-D3(BJ)": 126.9, "r²SCAN-D4": 141.0, "ωB97M(2)": 139.2, "CCSD(T)": 144.3}, "agreement": "The 5 values agree on its sign. They span 21 kJ/mol, or 17% of ωB97M-V's.", "its_parts_kJ_per_mol": {"ωB97M-V electronic energy": 130.1, "spin–orbit shift": 0.5, "PBE0-D3(BJ) zero-point energy": -7.8, "heating to 298 K": 0.4}, "PBE0-D3(BJ)_entropy_at_298_K_J_per_mol_K": 152, "ωB97M-V_Gibbs_energy_at_1_bar_kJ_per_mol": {"298 K": 78, "500 K": 46, "700 K": 14}, "D3(BJ)_dispersion's_part_of_PBE0's_value_kJ_per_mol": 12.6}, "the_broken_bond_in_PBE0-D3(BJ)": {"ligand": "NMe3", "distances_Å": {"Ag–N": 2.185}, "bond_order": 0.26, "relaxed_force_constant_N_per_m": 112, "ligand's_intrinsic_charge_e": 0.16, "ligand's_Bader_charge_e": 0.16, "electronic_energy_to_part_the_unrelaxed_fragments_kJ_per_mol": 138, "their_relaxation_afterwards_kJ_per_mol": {"the rest": 0, "the ligand": -3}}, "ceilings_on_the_rate": {"method": "A rough ceiling, as no path was searched: the equilibrium constant, times the rate at which the two products would rejoin if every collision of hard spheres 5 Å across did so, and at most kT/h. A barrier to rejoining, a change of spin or the need to line up makes the real rate lower, perhaps by powers of ten. It's the forward rate alone, in the high-pressure limit, so a small molecule at a reactor's pressure can be far slower, and a surface far faster. The rates aren't checked against measurements, and an error of 10 kJ/mol changes one 8-fold at 300 °C. The methods share their entropies, whose error can be tenfold too, and isn't in the spread.", "200 °C": {"log10_of_the_rate_per_s": {"ωB97M-V": 4.3, "PBE0-D3(BJ)": 3.8, "r²SCAN-D4": 2.3, "ωB97M(2)": 2.5, "CCSD(T)": 1.9}, "spread_across_methods_in_powers_of_ten": 2.3, "in_ωB97M-V": {"set_by": "the products' parting", "ΔH_kJ_per_mol": 121, "log10_of_the_prefactor_of_exp(−ΔH/RT)_per_s": 17.7}}, "300 °C": {"log10_of_the_rate_per_s": {"ωB97M-V": 6.6, "PBE0-D3(BJ)": 6.3, "r²SCAN-D4": 5.0, "ωB97M(2)": 5.2, "CCSD(T)": 4.7}, "spread_across_methods_in_powers_of_ten": 1.9, "in_ωB97M-V": {"set_by": "the products' parting", "ΔH_kJ_per_mol": 120, "log10_of_the_prefactor_of_exp(−ΔH/RT)_per_s": 17.6}}, "400 °C": {"log10_of_the_rate_per_s": {"ωB97M-V": 8.3, "PBE0-D3(BJ)": 8.0, "r²SCAN-D4": 6.9, "ωB97M(2)": 7.0, "CCSD(T)": 6.6}, "spread_across_methods_in_powers_of_ten": 1.6, "in_ωB97M-V": {"set_by": "the products' parting", "ΔH_kJ_per_mol": 119, "log10_of_the_prefactor_of_exp(−ΔH/RT)_per_s": 17.5}}}, "species": [{"species": "AgCl(NMe3)", "name": "chloro(trimethylamine)silver", "formula": "C3H9AgClN", "spin": "singlet", "starts_relaxed": {"by the learned potential": 40, "by DFT, until clearly higher": 1}, "in_PBE0-D3(BJ)": {"bonds_to_the_centre": [{"ligand": "Cl", "count": 1, "distances_Å": {"Ag–Cl": 2.272}, "bond_order": 0.56, "relaxed_force_constant_N_per_m": 184, "ligand's_intrinsic_charge_e": -0.66}, {"ligand": "NMe3", "count": 1, "distances_Å": {"Ag–N": 2.185}, "bond_order": 0.26, "relaxed_force_constant_N_per_m": 112, "ligand's_intrinsic_charge_e": 0.16}], "angles_degrees": {"Cl–Ag–N": [180]}, "centre's_charge_e": {"intrinsic": 0.5, "Bader": 0.45}, "dipole_moment_D": 9.35, "highest_filled_level_eV": -6.76, "orbital_gap_eV": 5.98, "zero_point_energy_kJ_per_mol": 325.8, "entropy_at_298_K_J_per_mol_K": 382, "strongest_harmonic_infrared_bands_[cm⁻¹,km/mol]": [[865, 40], [1043, 30], [1505, 75], [3005, 155], [3118, 31]], "atoms_Å": "Ag 0.000 0.000 0.000; Cl 0.657 -1.996 0.864; C 0.532 2.644 -1.341; N -0.634 1.919 -0.831; C -1.283 2.714 0.215; C -1.581 1.689 -1.925; H 0.230 3.613 -1.762; H 1.242 2.816 -0.533; H 1.020 2.057 -2.117; H -1.610 3.684 -0.185; H -2.150 2.180 0.600; H -0.585 2.886 1.033; H -2.450 1.148 -1.553; H -1.912 2.644 -2.355; H -1.106 1.096 -2.705"}}, {"species": "AgCl", "name": "silver monochloride", "formula": "AgCl", "spin": "singlet", "spins_tried": ["singlet", "triplet"], "starts_relaxed": {"by the learned potential": 14, "by DFT, until clearly higher": 2}, "in_PBE0-D3(BJ)": {"bonds_to_the_centre": [{"ligand": "Cl", "count": 1, "distances_Å": {"Ag–Cl": 2.289}, "bond_order": 0.68, "relaxed_force_constant_N_per_m": 175, "ligand's_intrinsic_charge_e": -0.62}], "centre's_charge_e": {"intrinsic": 0.62, "Bader": 0.56}, "dipole_moment_D": 5.67, "highest_filled_level_eV": -7.58, "orbital_gap_eV": 4.43, "zero_point_energy_kJ_per_mol": 2.0, "entropy_at_298_K_J_per_mol_K": 246, "strongest_harmonic_infrared_bands_[cm⁻¹,km/mol]": [[333, 19]], "atoms_Å": "Ag 0.000 0.000 0.000; Cl 0.054 0.846 2.126"}}, {"species": "NMe3", "name": "trimethylamine", "formula": "C3H9N", "smiles": "CN(C)C", "spin": "singlet"}], "run_times": ["search over shapes, conformers and spins, with the learned potential OrbMol-v2, 3 runs (2 to 15 atoms): 14 to 76 s each on 4 vCPUs (AMD EPYC).", "PBE0-D3(BJ) relaxations and vibrations, in the DFT code (15 atoms): 193 s on 8 vCPUs (AMD EPYC).", "single points in four functionals, with PBE0's charges and bond orders, in the DFT code (15 atoms): 87 s on 8 vCPUs (AMD EPYC).", "PBE0-D3(BJ) relaxations and vibrations, in the DFT code, 2 runs (2 to 13 atoms): 19 to 98 s each on 4 vCPUs (AMD EPYC).", "single points in four functionals, with PBE0's charges and bond orders, in the DFT code, 2 runs (2 to 13 atoms): 40 to 43 s each on 4 vCPUs (AMD EPYC).", "PBE0 single points without and with spin–orbit coupling, in the DFT code, 3 runs (2 to 15 atoms): 5 to 15 s each on 4 vCPUs (AMD EPYC).", "CCSD(T) in a triple-zeta basis, and MP2 in a quadruple-zeta one, in the DFT code (15 atoms): 155 s on 16 vCPUs (AMD EPYC).", "CCSD(T) in a triple-zeta basis, and MP2 in a quadruple-zeta one, in the DFT code (2 atoms): 10 s on 4 vCPUs (AMD EPYC).", "CCSD(T) in a triple-zeta basis, and MP2 in a quadruple-zeta one, in the DFT code (13 atoms): 22 s on 8 vCPUs (AMD EPYC).", "PBE0-D3(BJ) single points of the two unrelaxed fragments, in the DFT code (2 atoms): 13 s on 4 vCPUs (AMD EPYC)."]}